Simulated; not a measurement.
{"formula": "BaCuB2O5", "space_group": "C2", "property": "the electronic and static permittivities, Born charges and optical vibrations at Γ", "method": {"name": "the dielectric response, starting from the crystal as relaxed in RPBE", "program": "our DFT code", "run_in": "RPBE", "as_run": ["Our DFT code calculated the response to a field and the vibrations at Γ by perturbation theory in RPBE, for the relaxed crystal, in its magnetic order."], "by_quantity": ["birefringence: RPBE, of the electrons alone, at long wavelengths; in size", "refractive index: RPBE, of the electrons alone, at long wavelengths"], "in_general": "Perturbation theory gives the electronic permittivity and, except in most magnets, the Born charges. Where it can't take the ground state's functional, another stands in. Harmonic vibrations give the ions' part. Against measurements, r²SCAN's electronic permittivity was typically 5% off (HSE06's 2%), at worst 31% high or 66% low, and the top frequency 3%. Across 120 crystals, r²SCAN's static permittivity was typically 4% off below 20, and 21% above. Our DFT code gives the electrons' response and force constants. A repeat uses VASP. Our own scripts take slopes where runs give only forces or Berry phases, impose symmetry and sum rules, find the modes, and apply Gonze and Lee's formulas.", "caveats": ["In our tests r²SCAN's ε∞ was 7% above measurement in GaAs, but 29% in Cu₂O, whose band edge has d states."]}, "notes": ["Our DFT code calculated the response to a field and the vibrations at Γ by perturbation theory in RPBE, for the relaxed crystal, in its magnetic order."], "caution": "Some of these results are doubtful; see the notes after them.", "structure": {"cell": {"a": 6.549, "b": 9.359, "c": 4.262, "beta": 96.88}, "sites": [["Ba", "2a", 0, 0, 0], ["Cu", "2b", 0, 0.5876, 0.5], ["B", "4c", 0.1791, 0.3048, 0.408], ["O", "2b", 0, 0.2369, 0.5], ["O", "4c", 0.1905, 0.7241, 0.7469], ["O", "4c", 0.2199, 0.4471, 0.4702]], "relaxed_in": "RPBE", "starting_structure": "a measured one from the Crystallography Open Database"}, "values": {"electronic_permittivity": 3.84, "static_permittivity": 11.1, "refractive_index": 1.96, "birefringence": 0.547, "lowest_optical_vibration_at_Γ_in_cm⁻¹": 71, "highest_vibration_at_Γ_without_the_longitudinal_shift_in_cm⁻¹": 1279, "highest_vibration_at_Γ_with_the_longitudinal_shift_in_cm⁻¹": 1363}, "notes_on_the_results": {"notes": ["Electronic permittivity ε∞, with the ions held: 4.80 along b, and from 2.70 to 4.03 in the plane of a and c, with a mean of 3.84. Well below the gap and above the vibrations, the mean gives a refractive index of 1.960, and the birefringence is 0.547. In RPBE, whose gaps are usually too narrow, the least direct gap is only 1.02 eV, so the index and the figures that follow from it may be too large. In our tests r²SCAN's ε∞ was 7% above measurement in GaAs, but 29% in Cu₂O, whose band edge has d states.", "Born charges in e, as means over directions: Ba +2.71 (principal values +2.49, +2.66 and +2.99), Cu +1.73 (principal values +0.69, +2.19 and +2.29), B +2.09 (principal values +0.30, +2.52 and +3.46), O1 −1.65 (principal values −2.78, −1.52 and −0.65), O2 −1.85 (principal values −3.11, −1.32 and −1.12), O3 −1.63 (principal values −2.42, −1.44 and −1.03).", "Static permittivity, with the ions free and the cell held: 14.2 along b, and from 8.36 to 10.8 in the plane of a and c, with a mean of 11.1. Of the 7.27 that the ions add to the mean, 2.24 comes from the vibration at 71 cm⁻¹ (kinetic energy 54% Ba, 22% Cu and 20% O), 1.76 from that at 80 cm⁻¹ (53% Ba, 24% Cu and 19% O) and 0.78 from that at 111 cm⁻¹ (46% Ba, 29% Cu and 21% O). The polar vibrations' mean frequency, weighted by what each adds and taken over inverse squares, is 93 cm⁻¹.", "Optical vibrations at Γ, without the longitudinal shift, run from 71 to 1279 cm⁻¹, and number 24. The lowest one's kinetic energy is 54% Ba, 22% Cu and 20% O, and the highest one's 75% B and 25% O. With the field that a long polar wave brings, the highest frequency in any direction is 1363 cm⁻¹."], "on_the_method": {"caveats": ["In RPBE, whose gaps are usually too narrow, the least direct gap is only 1.02 eV, so the index and the figures that follow from it may be too large."]}}, "run_times": {"this_calculation": ["Our DFT code, RPBE DFPT Γ-point phonons, permittivity and Born charges with their ground state (18 atoms, 96 k-points, 384-point k-mesh for the field's response in a reduced basis, spin-polarised): 16 min on 16 vCPUs (AMD EPYC)."]}}